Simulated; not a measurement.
{"formula": "HfIrGa", "space_group": "Pnma", "property": "electric field gradients and quadrupole couplings", "method": {"name": "r²SCAN", "program": "dft", "known_error": "These runs use's own PAW data, which differ from the ground state's."}, "notes": ["The gradients are for atoms at rest. Vzz is the tensor's principal value of largest size. A coupling is the size of eQVzz/h, for the isotope's tabulated quadrupole moment Q (Stone, IAEA, INDC(NDS)-0833, 2021).", "Spin–orbit coupling is left out, which can move the gradients at and beside Hf and Ir. In our tests it moved some heavy elements' by next to nothing, and Bi's in Bi₂Se₃ by over half."], "caution": "Some of these results are doubtful; see the notes after them.", "values": {"sites": {"Hf": {"Vzz_1e21_V_per_m2": 10.3, "asymmetry": 0.27, "isotope": "177Hf", "quadrupole_coupling_size_MHz": 840, "highest_NQR_line_MHz": 179}, "Ir": {"Vzz_1e21_V_per_m2": 24.5, "asymmetry": 0.83, "Vzz_axis": "at 76° to its shortest bond (to Ga)", "isotope": "191Ir", "quadrupole_coupling_size_MHz": 483, "highest_NQR_line_MHz": 268}, "Ga": {"Vzz_1e21_V_per_m2": 5.38, "asymmetry": 0.87, "isotope": "69Ga", "quadrupole_coupling_size_MHz": 22.3, "highest_NQR_line_MHz": 12.4}}}, "structure": {"cell": {"a": 6.378, "b": 4.281, "c": 7.447}, "sites": [["Hf", "4c", 0.015, 0.25, 0.1857], ["Ir", "4c", 0.2502, 0.25, 0.8935], ["Ga", "4c", 0.1531, 0.25, 0.5662]], "relaxed_in": "r²SCAN", "starting_structure": "a calculated one from the Alexandria database"}, "ground_state": {"method": "r²SCAN", "program": "dft", "energy_above_hull_meV_per_atom": 44, "magnetic_order": "none"}, "notes_on_the_results": {"notes": ["By Löwdin's projections in the DFT code, Ir's d orbitals hold 8.05 electrons, and dxy + dx²−y² − (dxz + dyz)/2 − dz² is −0.03, with z along the axis of Vzz. These counts move charge from anions to cations, so they compare only between sites with like neighbours, and to about 0.03 electron. A positive imbalance makes Vzz more positive, but uneven p orbitals, which aren't counted, often outweigh it.", "The gradient at Ir is less sure than the known error says.", "At Hf and Ga, a coarser mesh of k-points may change the gradient by up to a quarter, or by 0.04 × 10²¹ V/m² where it is small.", "Where the asymmetry is near 1, Vzz's sign and axis say little.", "The remaining notes are on the crystal's structure and ground state.", "The crystal lies 44 meV per atom above another structure of this formula, one built by analogy with a form of HfRhGa, in space group P-62m."]}, "run_times": {"this_property": ["r²SCAN single point with electric field gradients (12 atoms, 924 k-points): 2.7 min on 4 vCPUs (Intel Xeon).", "r²SCAN single point with electric field gradients on a coarser k-mesh as a check (12 atoms, 432 k-points): 95 s on 4 vCPUs (Intel Xeon).", "r²SCAN single point (12 atoms, 432 k-points): 1.7 min on 4 vCPUs (Intel Xeon).", "Together these used 24 vCPU-minutes."]}}